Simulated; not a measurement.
{"formula": "ErYO2Se", "space_group": "P3m1", "property": "refractive index and optical absorption", "method": {"name": "r²SCAN by independent particles, moved to HSE06's gap, without excitons, local fields, phonons or spin–orbit coupling", "program": "our DFT code", "known_error": "We have no test with 4f electrons held in the core, and in our tests on 54 other crystals with direct gaps over 1.2 eV, it missed the refractive index measured below the gap by 3% on average."}, "notes": ["The 4f electrons of Er are held in the core, so every transition from or to them is missing, and the real crystal can absorb light below these onsets.", "The onsets share the error of HSE06's gap. In our tests on six semiconductors with 4f electrons in the core, HSE06's gap was narrower than the measured one, mostly an edge of absorption, by 0.35 eV on average and by up to 0.6.", "The remaining notes are on the crystal's structure and ground state.", "Er is calculated as trivalent, with its 4f electrons held in the core, so their moment and levels are left out. Its PAW file is pslibrary's, regenerated with an added f projector that was set by agreement with VASP.", "The gap in r²SCAN is usually too narrow, but the 4f levels that are left out, above all Pr's and Tb's, can really lie inside a wide gap, and make the real one narrower still."], "structure": {"cell": {"a": 3.805, "c": 6.764}, "sites": [["Er", "1a", 0, 0, 0], ["Y", "1b", "1/3", "2/3", 0.4169], ["O", "1a", 0, 0, 0.3305], ["O", "1b", "1/3", "2/3", 0.0799], ["Se", "1c", "2/3", "1/3", 0.71]], "relaxed_in": "r²SCAN", "starting_structure": "a calculated one from the Open Quantum Materials Database"}, "values": {"refractive_index_at_long_wavelengths": 2.24, "electronic_permittivity": 5.0, "refractive_index_at_589_nm": 2.31, "refractive_index_at_589_nm_by_polarisation": {"across c": 2.3, "along c": 2.33}, "birefringence_at_long_wavelengths": 0.036, "birefringence_at_589_nm": 0.037, "abbe_number": 24, "onset_of_direct_absorption_at_1_per_μm_eV": 4.1, "onset_above_band_gap_eV": 0.93, "onset_of_direct_absorption_at_10_per_μm_eV": 4.85, "direct_absorption_at_589_nm_per_μm": 0, "efficiency_of_an_ideal_solar_cell_0.5_μm_thick_by_direct_absorption_percent": 0.2}, "ground_state": {"method": "r²SCAN", "program": "our DFT code", "energy_above_hull_meV_per_atom": 2, "magnetic_order_without_4f_moments": "none"}, "notes_on_the_results": {"notes": ["Every transition is moved up by 0.50 eV, which makes the least direct gap 3.32 eV, as in HSE06. The band gap in HSE06 is 3.17 eV, and without phonons nothing is absorbed between the two.", "The transition across r²SCAN's least direct gap, at Γ, is forbidden or nearly so: its Kane energy 2|p|²/m is under 0.01 eV. The first transition at that point whose mean Kane energy is 1 eV or more lies 0.90 eV higher.", "Direct absorption that is under 1 per μm, but can still matter in a thick piece, begins at the least direct gap of 3.32 eV.", "Some polarisation reaches 1 per μm at 4.05 eV, and at 4.21 eV all of them do, a spread of 0.17 eV. By axis, it is first reached at 4.05 eV across c and 4.21 eV along c.", "Up to 10 eV, the mean ε₂, smoothed by 0.1 eV, has peaks of 5.6 at 6.1 eV and 12 at 7.7 eV.", "Sunlight (AM1.5G) offers 1.2 mA/cm² above the band gap of 3.17 eV, of which a film 500 nm thick on a mirror, with no reflection at its front, absorbs 0.1 by direct transitions. With only the radiative loss of a perfect absorber with that gap, a film's efficiency would be 0.2%."]}, "run_times": {"this_property": ["Our DFT code, HSE06 single point (5 atoms, 144 k-points): 17 s on 16 vCPUs (Intel Xeon).", "Our DFT code, r²SCAN single point with independent-particle optics (5 atoms, 243 k-points, 53 bands, k·p interpolation between the k-points): 18 s on 4 vCPUs (AMD EPYC).", "Our DFT code, r²SCAN single point with independent-particle optics (5 atoms, 243 k-points, 1 k-point for the optics, 20 empty bands): 6 s on 4 vCPUs (AMD EPYC).", "Together these used 6.1 vCPU-minutes."]}}